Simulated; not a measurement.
{"formula": "MnRhPtCu", "space_group": "F-43m", "property": "magnetic ground state among collinear orders", "method": {"name": "r²SCAN", "program": "dft", "known_error": "On metals of V to Ni other than oxides and halides in our tests, it told rightly whether a magnet has a net moment or is an antiferromagnet in 82 of 96, made strong magnets' net moments 14% too large on average, and gave moments to 13 of 22 that have no magnetic order. Its competing phases and elements may have used any of our builds. Put on one zero, their energies agreed within 0.13 meV per atom in nine of ten, but about one magnetic run in fifty ended in another state."}, "notes": ["The moments are spins alone, and a site's is that within a sphere whose radius is about 0.4 of its atom's shortest bond.", "The values with spin–orbit coupling rest on a further run, with no atom moved and the spins started along c. All the others leave it out.", "Plain r²SCAN's moments in the antiferromagnetic metals that we tested were about right where the measured ones are large, but 1 to 2 μB too high where those are about 2 μB or less. Plain r²SCAN also gives moments, small or large, to many metals that have no magnetic order."], "caution": "Some of these results are doubtful; see the notes after them.", "values": {"magnetic_order": "antiferromagnetic", "kind_of_order_is_decided_in_this_method": true, "net_moment_μB_per_formula_unit": 0.0, "site_moments_μB": {"Mn": [3.82, -3.82], "Rh": [0.1, -0.1], "Pt": [0.07, -0.07], "Cu": [0.03, -0.03]}, "with_spin_orbit": {"sizes_of_spin_moments_μB": {"Mn": 3.81}}, "without_it_on_the_same_k_points": {"sizes_of_spin_moments_μB": {"Mn": 3.82}}, "list_of_orders": [{"order": "the ground state's order (spins opposed in half of the Mn–Mn pairs at 4.26 Å and all at 6.02 Å)", "energy_meV_per_magnetic_atom": -78}, {"order": "spins opposed in 2/3 of the Mn–Mn pairs at 4.26 Å and 1/3 at 6.02 Å", "energy_meV_per_magnetic_atom": -31}, {"order": "spins opposed in 2/3 of the Mn–Mn pairs at 4.26 Å and none at 6.02 Å", "energy_meV_per_magnetic_atom": -13.0}, {"order": "parallel spins", "energy_meV_per_magnetic_atom": 0}]}, "structure": {"cell": {"a": 6.019}, "sites": [["Mn", "4a", 0, 0, 0], ["Rh", "4c", 0.25, 0.25, 0.25], ["Pt", "4d", 0.75, 0.75, 0.75], ["Cu", "4b", 0.5, 0.5, 0.5]], "relaxed_in": "r²SCAN", "starting_structure": "a calculated one from the Alexandria database"}, "ground_state": {"method": "r²SCAN", "program": "dft", "energy_above_hull_meV_per_atom": 82}, "notes_on_the_results": {"notes": ["By their coarse meshes of k-points, the list's energies can be several meV off.", "Spins are opposed in half of the Mn–Mn pairs at 4.26 Å and in all at 6.02 Å. The spins form alternating (111) layers, 3.5 Å apart.", "This is the lowest state found from four collinear starts. The list's distances and energies, per Mn, are from rougher runs with fewer k-points, on the structure relaxed from parallel spins. With the two compared states relaxed and with the full k-points, this state lies 78 meV per Mn below parallel spins.", "In its magnetic order, a distortion strains the crystal by up to 0.2%, which is averaged out in the structure that is given."]}}